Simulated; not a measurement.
{"title": "F₂ breaking the Si–Ge dimer bond of (*Ge)₂(*GeH)SiH, on Si(100)-(2×1), with one H on each dimer atom", "sort": "cleavage of a dimer bond", "process": "chemical etching, by neutral molecules or atoms in a vacuum, with no ions, light or solvent", "equation": "(*Ge)₂(*GeH)SiH + F₂(g) → (*Ge)₂SiHF + *GeHF", "notation": "A star marks an atom that is bound to the rest of the solid, a dot a dangling bond, and (g) one molecule or atom in the gas.", "surface": "Si(100)-(2×1), with one H on each dimer atom. Ge took the place of three of the Si atoms that bind the reacting atom to the solid.", "molecules": ["F₂, fluorine"], "series": [{"series": "A molecule breaks one of a surface atom's bonds (the proton's relay: none; the surface: Si(100)-(2×1), with one H on each dimer atom; the site: 1; the bond: to *GeH (a dimer bond); the atom's end groups: H; the atom's bonds to the solid: 3; the atom's replaced neighbours: 3 Ge)", "what_changes": "the etchant", "here": "F₂"}, {"series": "A molecule breaks one of a surface atom's bonds (the etchant: F₂; the proton's relay: none; the surface: Si(100)-(2×1), with one H on each dimer atom; the site: 1; the atom's end groups: H; the atom's bonds to the solid: 3; the atom's replaced neighbours: 3 Ge; the kind of bond: one to the solid)", "what_changes": "the bond", "here": "to *GeH (a dimer bond)"}, {"series": "A molecule breaks one of a surface atom's bonds (the etchant: F₂; the proton's relay: none; the surface: Si(100)-(2×1), with one H on each dimer atom; the site: 1; the atom's end groups: H; the atom's bonds to the solid: 3; the kind of bond: one to the solid)", "what_changes": "the atom's replaced neighbours, and where an atom has unlike bonds the one that breaks", "here": "3 Ge, bond to *GeH (a dimer bond)"}], "method": {"slab": "The slab was cut from the bulk crystal, with 7 atomic layers and an H-capped back. The lowest 2 layers and their H are held. For this record DFT relaxed all but the 32 held atoms of the slab's 80 (Ge₃Si₅₃H₂₄), in a periodic cell of 10.87 by 10.87 Å at 90° (1.18 nm²) that is 25 Å high.", "dft": "Plane-wave PAW DFT, with a cutoff of 570 eV (around which the plane waves fade out), a 2×2 mesh of k-points shifted from Γ by 0.5 and 0.5 of a step, Gaussian smearing of 0.01 eV and a dipole correction. Each gas is one molecule in a box, at the same cutoff. Structures were converged on r²SCAN+rVV10's own forces, to 0.03 eV/Å unless a doubt says otherwise, by our optimiser, in which a learned potential only chooses the next point. Each energy is then a single point with a search for lower electronic states, magnetic ones included. The values in HSE06-D3(BJ), rev-vdW-DF2, RPBE and ωB97M-V are such single points on r²SCAN+rVV10's structures, and not those methods' own minima or saddles. RPBE has no dispersion term, so can put a state that dispersion binds, as it does a large adsorbed molecule, far too high.", "search": "Paths were searched with the potential PET-MAD (PET-MAD-S 1.6, learned from r²SCAN without spin), with D3(BJ) added. From 1 choice of reacting atoms it relaxed 80 poses with the bonds half made, tried to climb from 16 of them to saddles, and drove the bonds from 26 other starts, and found 4 paths, repeats included. One of the lowest paths was then tried in DFT. A path, or another reaction altogether, may exist. Beside those counts, a second search from 40 new starts, with another learned potential, offered DFT no further path. Paths that begin after some other reaction were refused. That was so for 11 of the first search's tries, so another reaction may come first. Products with no other broken bond were also sought from every side of the bond. In a further try DFT led the etchant to the bond along 2 open lines, which PET-MAD had helped to choose. On a line, one of the etchant's atoms was held near points 0.2 Å apart while the rest relaxed roughly, and was then let go. Saddles were sought freely from the humps of any line that ended as asked. Of 2 starts, none gave the step's new bonds with no other change, and 2 took the etchant to another atom or bond.", "zero_point_terms": "They are harmonic, from the vibrations of 12 atoms at and around the reacting bonds, with all the others held.", "warnings": "The optimiser's points go through the program's interface for dynamics, which can warn of a trajectory's energy whenever the search jumps to an unrelated structure. A real change of electronic state at a given structure shows against its single point, and is then listed as a doubt."}, "known_errors": ["Where 17 saddles from the same search were set against experiments, mostly for small molecules on silicon and metals, r²SCAN+rVV10's energy from the gas was off by 0.38 eV on average (70% of their mean size), and too low in 16. Against seven measured activation energies of eliminations from silanes, halodisilanes and germanes in the gas, r²SCAN+rVV10 with zero-point terms was off by 0.18 eV on average (8%), and missed our mark on the changes between like reactions (0.28 eV off, or about 100% of their mean size). On those molecules ωB97M-V (7%) and CCSD(T) (5%) met our marks. The highest step of one atom's removal didn't predict the measured activation energies of eight whole etches of Si and SiO₂, and missed our mark. Three of those, all by halogens or their atoms, had a stage for which no path to a stable product was found, and the other five were off by 0.8 eV on average (about 80%).", "In a random 44 steps with a whole barrier, a harder search from another seed moved that by a mean 0.04 eV (3%), and lowered no highest saddle by over 0.05 eV, but in two it found only a barrier 0.3 or 0.5 eV (5 or 48%) higher. Of eight with a partial or stray path, it lowered one by 1.05 eV (75% of those barriers' mean). Of 11 with no barrier, it gave a saddle in one. ", "Energies are electronic ones, extrapolated to no smearing, with no zero-point, thermal or entropy terms and no spin–orbit coupling. They hold for this slab and coverage, and the slab's size wasn't varied for this case."], "doubts": ["In this step both of the molecule's halves form new bonds. A step in which one atom is taken and the rest escapes as a radical wasn't searched, and may be easier.", "This is the flat monohydride, whereas a wafer that was last cleaned in HF is rougher and richer in H."], "reacting_bonds": {"mechanism_searched": "The reacting Si atom gains F, and the Ge atom from which it parts gains F.", "where_the_product's_search_began": "directly", "bonds_to_form": ["Si49–F81", "Ge52–F82"], "bonds_to_break": ["F81–F82", "Si49–Ge52"]}, "outcome": "No path for this step was found, so the barrier is unknown. The search ended thus: “The etchant had already reacted where the path began.” The product is the lowest that a separate search with the potential found, relaxed by DFT. That was the first search's, and a lower one was then found.", "values": [{"quantity": "barrier", "definition": "No path was found.", "eV": null}, {"quantity": "reaction energy", "definition": "The energy of the surface after the step less that of the reactants apart. It's negative where the step releases energy.", "eV": {"r²SCAN+rVV10": -7.06, "HSE06-D3(BJ)": -6.88, "rev-vdW-DF2": -6.72, "RPBE": -6.16, "ωB97M-V": -7.14}, "agreement": "The slab's 4 methods with dispersion agree on the sign, and span 0.42 eV, or 6% of r²SCAN+rVV10's value. RPBE, without dispersion, has the same sign as r²SCAN+rVV10.", "zero_point_term_to_add_eV": {"r²SCAN+rVV10": 0.08}}, {"quantity": "reaction energy to the lowest product found", "definition": "The same equation's energy, to the lowest product of a separate search over sites and conformers, which a learned potential proposed and DFT relaxed. No path to that product was calculated. This case's series take this value. Its route or site: directly. In it Si49 is bonded to H73, F81, Ge48 and Ge41; Ge52 is bonded to H76, F82, Si43 and Si44; F81 is bonded to Si49; F82 is bonded to Ge52.", "eV": {"r²SCAN+rVV10": -7.2, "HSE06-D3(BJ)": -7.01, "rev-vdW-DF2": -6.86, "RPBE": -6.28, "ωB97M-V": -7.3}, "agreement": "The slab's 4 methods with dispersion agree on the sign, and span 0.44 eV, or 6% of r²SCAN+rVV10's value. RPBE, without dispersion, has the same sign as r²SCAN+rVV10."}], "states": {"about": "All of these are r²SCAN+rVV10's, unless a key names another method. An atom's number is its place in the cell, and a bonded neighbour is any atom within about 1.3 times the sum of the covalent radii, which at a saddle can be a mere contact. Energies count from the surface before the step, with any arriving gas far away. Stiff vibrations are the harmonic ones above 1300 cm⁻¹, of the atoms around the reacting bonds alone. Bader's charges are left out where their basins were doubtful, and on a slab with covalent bonds between like atoms, where their signs can mislead. Löwdin's are on another scale, and are too positive by the electrons that their orbitals miss, as their mean shows. A slab's gap and edges are those of the whole thin slab at its k-points, surface states and underside included, so they aren't the material's own. Those points omit Γ, so they can overstate even the slab's gap, and serve only to compare states. Where a molecule has no bound empty level, its LUMO is a state of its box. The dipole is the whole cell's, and is positive where its positive end is on top.", "in_order": [{"state": "the surface before the step", "is": "a minimum", "lengths_Å": {"Si49–Ge52": 2.44}, "stiff_vibrations_per_cm": [2065, 2163], "bonded_neighbours_Å": {"Si49": "H73 1.49, Ge48 2.38, Ge41 2.38, Ge52 2.44", "Ge52": "H76 1.54, Si43 2.39, Si44 2.39, Si49 2.44"}, "loewdin_charges_e": {"Si49": 0.23, "Ge52": 0.02, "mean of all atoms": 0.04}, "gap_eV": {"r²SCAN+rVV10": 1.69, "HSE06-D3(BJ)": 2.12}, "band_edges_from_the_vacuum_eV": {"r²SCAN+rVV10": {"highest_filled": -5.19, "lowest_empty": -3.5}, "HSE06-D3(BJ)": {"highest_filled": -5.43, "lowest_empty": -3.31}}, "dipole_e_Å": 0.04}, {"state": "the arriving gas", "is": "a molecule of F₂", "lengths_Å": {"F81–F82": 1.4}, "bonded_neighbours_Å": {"F81": "F82 1.40", "F82": "F81 1.40"}, "loewdin_charges_e": {"F81": 0.02, "F82": 0.02, "mean of all atoms": 0.02}, "homo_lumo_gap_eV": {"r²SCAN+rVV10": 4.73, "HSE06-D3(BJ)": 7.19}}, {"state": "the surface after the step", "is": "a minimum", "energy_eV": -7.06, "lengths_Å": {"Si49–F81": 1.6, "Ge52–F82": 1.77, "F81–F82": 2.54, "Si49–Ge52": 4.28}, "stiff_vibrations_per_cm": [2063, 2149], "bonded_neighbours_Å": {"Si49": "H73 1.49, F81 1.60, Ge41 2.38, Ge48 2.38", "Ge52": "H76 1.54, F82 1.77, Si43 2.38, Si44 2.38", "F81": "Si49 1.60", "F82": "Ge52 1.77"}, "loewdin_charges_e": {"Si49": 0.9, "Ge52": 0.61, "F81": -0.46, "F82": -0.49, "mean of all atoms": 0.04}, "gap_eV": {"r²SCAN+rVV10": 1.69, "HSE06-D3(BJ)": 2.12}, "band_edges_from_the_vacuum_eV": {"r²SCAN+rVV10": {"highest_filled": -5.53, "lowest_empty": -3.84}, "HSE06-D3(BJ)": {"highest_filled": -5.79, "lowest_empty": -3.66}}, "dipole_e_Å": -0.18}]}, "structures": {"about": "Positions in Å of the reacting groups and the atoms that hold them, with the vacuum along +z. The minima and saddles are r²SCAN+rVV10's. The slab is periodic in its plane, so two bonded atoms may be printed a cell apart.", "the surface before the step": "Ge41 4.15 6.74 13.76; Si43 3.99 1.41 13.73; Si44 6.74 4.16 13.73; Ge48 1.42 4.00 13.76; Si49 3.22 4.93 15.01; Ge52 4.95 3.20 14.99; H73 2.85 5.30 16.41; H76 5.36 2.79 16.41", "the surface after the step": "Ge41 4.13 6.76 13.80; Si43 4.00 1.33 13.70; Si44 6.82 4.15 13.70; Ge48 1.39 4.02 13.80; Si49 2.42 5.73 15.10; Ge52 5.45 2.70 15.00; H73 1.37 6.79 15.08; H76 6.21 1.95 16.11; F81 2.66 5.50 16.66; F82 4.37 3.78 15.89"}, "run_times": ["r²SCAN+rVV10 relaxation, with the learned potential PET-MAD choosing the steps, 6 runs (80 to 82 atoms): 36 to 132 s each on 16 vCPUs (AMD EPYC, Intel Xeon).", "r²SCAN+rVV10 single point, with a search for lower electronic states, 8 runs (80 to 82 atoms): 78 to 363 s each on 16 vCPUs (AMD EPYC, Intel Xeon).", "search for the step's paths with the learned potential PET-MAD and D3(BJ), 2 runs (82 atoms): 423 to 3,276 s each on 16 vCPUs (AMD EPYC, Intel Xeon).", "starts for a second search with the learned potential PET-MAD and D3(BJ), 2 runs (82 atoms): 299 to 351 s each on 8 vCPUs (AMD EPYC).", "searches for saddles and their ends with a learned potential, and not DFT, 2 runs (82 atoms): 16 to 108 s each on one shared H100.", "r²SCAN+rVV10 relaxation of a molecule in the DFT code, with the learned potential PET-MAD choosing the steps (2 atoms): 16 s on 8 vCPUs (AMD EPYC).", "r²SCAN+rVV10 single point of a molecule in the DFT code, with a search for lower electronic states (2 atoms): 18 s on 8 vCPUs (AMD EPYC).", "r²SCAN+rVV10 search for saddles and their ends in the DFT code, with the learned potential PET-MAD choosing the steps, 2 runs (82 atoms): 188 to 1,910 s each on 16 vCPUs (AMD EPYC).", "search for the lowest product with the learned potential PET-MAD and D3(BJ) (82 atoms): 186 s on 16 vCPUs (AMD EPYC).", "rev-vdW-DF2 single point of a molecule in the DFT code, with a search for lower electronic states (2 atoms): 8 s on 8 vCPUs (AMD EPYC).", "RPBE single point of a molecule in the DFT code, with a search for lower electronic states (2 atoms): 5 s on 8 vCPUs (AMD EPYC).", "HSE06-D3(BJ) single point of a molecule in the DFT code, with a search for lower electronic states (2 atoms): 14 s on 8 vCPUs (AMD EPYC).", "ωB97M-V single point of a molecule in the DFT code, with a search for lower electronic states (2 atoms): 33 s on 8 vCPUs (AMD EPYC).", "rev-vdW-DF2 single point, with a search for lower electronic states, 4 runs (80 to 82 atoms): 39 to 118 s each on 16 vCPUs (AMD EPYC, Intel Xeon).", "RPBE single point, with a search for lower electronic states, 4 runs (80 to 82 atoms): 33 to 90 s each on 16 vCPUs (AMD EPYC, Intel Xeon).", "HSE06-D3(BJ) single point, with a search for lower electronic states, 3 runs (80 to 82 atoms): 14 to 15 s each on one H200.", "ωB97M-V single point, with a search for lower electronic states, 3 runs (80 to 82 atoms): 34 to 38 s each on one H200.", "r²SCAN+rVV10 force constants by finite differences in the DFT code, 3 runs (80 to 82 atoms): 776 to 1,055 s each on 16 vCPUs (AMD EPYC 9755, Intel Xeon 6975P-C).", "r²SCAN+rVV10 force constants by finite differences in the DFT code (2 atoms): 20 s on 8 vCPUs (AMD EPYC).", "search for open lines to the bond with the learned potential PET-MAD and D3(BJ) (82 atoms): 419 s on 16 vCPUs (Intel Xeon).", "r²SCAN+rVV10 search for a direct attack in the DFT code, with the learned potential PET-MAD choosing the steps, 2 runs (82 atoms): 154 to 232 s each on 16 vCPUs (AMD EPYC, Intel Xeon).", "search for an intact product with the learned potential PET-MAD and D3(BJ) (82 atoms): 335 s on 16 vCPUs (AMD EPYC).", "HSE06-D3(BJ) single point, with a search for lower electronic states (82 atoms): 274 s on 16 vCPUs (AMD EPYC).", "ωB97M-V single point, with a search for lower electronic states (82 atoms): 1,759 s on 16 vCPUs (Intel Xeon)."]}